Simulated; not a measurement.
{"conductor": "Ru (hcp)", "grain_boundary": "asymmetric 70° boundary (10 -6 -4 1)/(8 -6 -2 -9)", "guest": "F", "series": ["F at the asymmetric 70° boundary (10 -6 -4 1)/(8 -6 -2 -9) of Ru (hcp)", "7.94 guests per nm² at the asymmetric 70° boundary (10 -6 -4 1)/(8 -6 -2 -9) of Ru (hcp)"], "method_of_the_energies": "Plane-wave PAW DFT in our DFT code, at 0 K, without vibrations or spin–orbit coupling. The periodic cell has 256 atoms, and two boundaries about 17 Å apart, which an inversion makes alike. r²SCAN relaxed its atoms (to 0.015 eV/Å, on a coarser mesh, and without the program's test for saddles) and its third vector. The energies are single points on a mesh of 20 k-points in the whole zone, in a single layer along the normal, with a Gaussian smearing of 0.15 eV extrapolated to none, and with the search for lower electronic states on. Those in PBEsol and RPBE are on r²SCAN's structures, scaled evenly to each method's own bulk volume. The plane waves fade out smoothly around 570 eV in r²SCAN, 510 eV in PBEsol and 510 eV in RPBE. The segregation energy is the mean cost of moving a guest to the boundary from the perfect crystal, so a negative one favours the boundary. In the perfect crystal the guest has the lowest of 5 forms that r²SCAN relaxed, in holes that a learned potential proposed or in an atom's place, or from starts based on forms that our separate searches had found in other cells. That cell is fixed, and has 144 sites and 66 k-points. Any of the host's atoms that are gained or lost count at the bulk's energy. The clean boundary has the same cutoffs and k-points.", "method_of_the_resistance": "Landauer transmission at zero bias between two semi-infinite perfect crystals, from plane-wave PAW DFT in our DFT code, in r²SCAN, PBEsol and LAK (the meta-GGA of Lebeda, Aschebrock and Kümmel), all on one structure. The junction's potential comes from a slab of 353 atoms, with about 15 Å or more of each crystal, k-points that span 38 Å or more, a Gaussian smearing of 0.1 eV and no search for lower electronic states. Each crystal's potential comes from a bulk run of its own. The plane waves fade out smoothly around 570 eV in r²SCAN, 510 eV in PBEsol and 570 eV in LAK. The conductance per area, G, is averaged over the electrons' energies at 300 K, with the atoms at rest, and is summed over 52 inequivalent k-points in r²SCAN, on a fixed mesh of 10×10. With G₁ and G₂ the perfect crystals' ballistic conductances, the specific resistance is 1/G − (1/G₁ + 1/G₂)/2, a formula that takes the arriving electrons' directions to be randomised. 1 fΩ m² is 10⁻¹⁵ Ω m². The junction is one boundary of the periodic cell, cut midway to the next on each side, and not relaxed again. The program's second, refined self-consistent run was left out.", "structure_found_by": "The clean boundary is the lowest that r²SCAN relaxed after a search on learned potentials. Each of its repeats was given 8 guests. 2 independent searches, and one more from their best, made 2,731 trials on the learned NEP89 and PET-MAD-XS, many with annealing, that varied the guests' places and the host's atoms. The learned PET-MAD ranked the best, and another learned potential annealed the lowest again. r²SCAN relaxed 8 candidates, and this is the lowest that ended soundly, as the relaxation's mesh ranked them. No larger repeat was tried, and the search kept the boundary to a layer about 10 Å thick. The host could rebuild, so the added resistance includes any change of the host's own form, and the segregation energy any gain that the clean boundary's search had missed.", "tests": "For three lone O and C atoms at such boundaries in Ru and Cu, finer meshes at the boundary changed the segregation energy by at most 0.025 eV (2.5%). A finer sum over k-points, with 15 Å of each crystal in place of 11, changed the added resistance by at most 3% of itself. Thicker grains weren't tested with a guest. Without one, grains about 1.7 times as thick changed the resistance by 7% in MoSi2, by 4% in Cu and by under 2% in seven other conductors. On 15 ordered grain boundaries in 11 conductors, 25 Å of each crystal in the slab changed the resistance by at most 0.5%. As a second code, SIESTA with TBtrans repeated 21 of our smaller general boundaries and faults in PBEsol, on the same structures and by the same formula. Of those, 9 had guests, and all were drawn at random. Our DFT code's whole resistance differed from SIESTA's by a median 0.9%, and by at most 19%.", "lab_check": "We found no usable measurement of what a known amount of an impurity adds to a boundary's resistance. On elemental metals' clean boundaries this method missed its lab check, as in earlier studies, since real polycrystals resisted up to several times as much. These energies haven't been compared with measurements.", "geometry": {"chosen": "At random, from the boundaries with unlike planes on the two sides that fit a small periodic cell, are turned by over 15° and lie over 10° from a symmetric one. It stands for a general boundary, but isn't a draw from a real film's.", "lower grain": {"plane": "(10 -6 -4 1)", "along_x": "[0 -1 1 -2]"}, "upper grain": {"plane": "(8 -6 -2 -9)", "along_x": "[-2 -5 7 0]"}, "disorientation_deg": 70, "that_smallest_equivalent_rotation's_axis_from_the_boundary's_normal_deg": 36, "largest_strain_of_either_grain_in_the_plane_percent": 0.14, "r²SCAN_lattice_constants_A": [2.704, 2.704, 4.262]}, "doubts": ["Some of these results are doubtful; see the notes after them."], "guests_per_nm2": 7.94, "segregation_energy_eV": {"r²SCAN": -3.63, "PBEsol": -3.71, "RPBE": -3.45}, "resistance": {"r²SCAN": {"specific_resistance_fOhm_m2": 1.16, "conductance_per_fOhm_m2": 0.5588, "perfect_crystal's_ballistic_conductance_per_fOhm_m2": {"lower grain": 1.48, "upper grain": 1.69}, "percent_of_channels_reflected": {"lower grain": 62.3, "upper grain": 66.9}, "percent_that_must_reflect_for_want_of_a_channel_at_the_same_wavevector_of_this_cell": {"lower grain": 0.0, "upper grain": 12.0}, "change_in_the_resistance_on_every_other_k_point_percent": 0.3}, "PBEsol": {"specific_resistance_fOhm_m2": 1.14, "conductance_per_fOhm_m2": 0.5641, "perfect_crystal's_ballistic_conductance_per_fOhm_m2": {"lower grain": 1.48, "upper grain": 1.68}, "percent_of_channels_reflected": {"lower grain": 61.8, "upper grain": 66.4}, "percent_that_must_reflect_for_want_of_a_channel_at_the_same_wavevector_of_this_cell": {"lower grain": 0.0, "upper grain": 13.0}, "change_in_the_resistance_on_every_other_k_point_percent": 0.1}, "LAK": {"specific_resistance_fOhm_m2": 1.18, "conductance_per_fOhm_m2": 0.5519, "perfect_crystal's_ballistic_conductance_per_fOhm_m2": {"lower grain": 1.48, "upper grain": 1.69}, "percent_of_channels_reflected": {"lower grain": 62.8, "upper grain": 67.3}, "percent_that_must_reflect_for_want_of_a_channel_at_the_same_wavevector_of_this_cell": {"lower grain": 0.0, "upper grain": 12.0}, "change_in_the_resistance_on_every_other_k_point_percent": 0.3}}, "its_range_across_methods_as_percent_of_their_mean": 3.7, "resistivity_that_one_such_boundary_across_a_line_every_10_nm_would_add_uOhm_cm": {"r²SCAN": 11.6, "PBEsol": 11.4, "LAK": 11.8}, "the_clean_boundary": {"r²SCAN_energy_J_m2": 2.21, "specific_resistance_fOhm_m2": {"r²SCAN": 0.759, "PBEsol": 0.763, "LAK": 0.765}}, "added_resistance": {"fOhm_m2": {"r²SCAN": 0.396, "PBEsol": 0.373, "LAK": 0.414}, "as_percent_of_the_clean": {"r²SCAN": 52.2, "PBEsol": 49.0, "LAK": 54.1}, "agreement": "Every method has the resistance rise.", "fOhm_m2_on_every_other_k_point": {"r²SCAN": 0.398, "PBEsol": 0.374, "LAK": 0.414}}, "the_boundary": {"about": "In r²SCAN, against the perfect crystal with as many atoms. An atom is disturbed if its dozen or so nearest neighbours lie, as a root mean square, over 0.26 Å from their places on either side. Those counts, the distances and the holes are of the host's atoms alone. A guest's neighbours reach to 1.25 times its shortest bond to another element, allowing for the atoms' sizes.", "guests": [{"height_over_the_boundary's_plane_A": 1.1, "neighbours_A": [["Ru", 2.08], ["Ru", 2.2], ["Ru", 2.29]], "Voronoi_volume_A3": 13.1, "Bader_charge_e": -0.67}, {"height_over_the_boundary's_plane_A": -0.4, "neighbours_A": [["Ru", 2.1], ["Ru", 2.16], ["F", 2.31], ["F", 2.53], ["Ru", 2.54], ["Ru", 2.57]], "Voronoi_volume_A3": 13.0, "Bader_charge_e": -0.66}, {"height_over_the_boundary's_plane_A": -0.2, "neighbours_A": [["Ru", 2.09], ["Ru", 2.09], ["Ru", 2.12]], "Voronoi_volume_A3": 11.6, "Bader_charge_e": -0.65}, {"height_over_the_boundary's_plane_A": 0.5, "neighbours_A": [["Ru", 2.11], ["Ru", 2.13], ["Ru", 2.17]], "Voronoi_volume_A3": 12.2, "Bader_charge_e": -0.68}, {"height_over_the_boundary's_plane_A": -1.1, "neighbours_A": [["Ru", 2.06], ["Ru", 2.19]], "Voronoi_volume_A3": 12.8, "Bader_charge_e": -0.63}, {"height_over_the_boundary's_plane_A": -0.3, "neighbours_A": [["Ru", 2.16], ["Ru", 2.25], ["Ru", 2.43], ["F", 2.52], ["Ru", 2.57]], "Voronoi_volume_A3": 13.0, "Bader_charge_e": -0.71}, {"height_over_the_boundary's_plane_A": 0.0, "neighbours_A": [["Ru", 2.09], ["Ru", 2.1]], "Voronoi_volume_A3": 13.0, "Bader_charge_e": -0.66}, {"height_over_the_boundary's_plane_A": 1.1, "neighbours_A": [["Ru", 2.04], ["Ru", 2.05]], "Voronoi_volume_A3": 12.9, "Bader_charge_e": -0.61}], "the_guest_in_the_bulk": {"sort": "in an atom's place", "neighbours_A": [["Ru", 2.14], ["Ru", 2.15], ["Ru", 2.15]], "Voronoi_volume_A3": 13.6, "Bader_charge_e": -0.68}, "host's_atoms_gained_by_each_repeat": 2, "with_the_guests": {"repeat's_area_A2": 100.7, "excess_volume_A3_per_A2": 1.01, "disturbed_atoms_per_nm2": 35.7, "thickness_of_their_layer_A": 6.6, "change_in_pairs_within_3.24_A_per_nm2": {"Ru–Ru": -33.8}, "shortest_distances_A": {"Ru–Ru": {"here": 2.47, "in_the_bulk": 2.64}}, "roomiest_hole's_distance_to_its_atoms_A": {"here": 3.1, "in_the_bulk": 1.89}}, "clean": {"repeat's_area_A2": 100.7, "excess_volume_A3_per_A2": 0.29, "disturbed_atoms_per_nm2": 38.7, "thickness_of_their_layer_A": 6.9, "change_in_pairs_within_3.24_A_per_nm2": {"Ru–Ru": -16.9}, "shortest_distances_A": {"Ru–Ru": {"here": 2.39, "in_the_bulk": 2.64}}, "roomiest_hole's_distance_to_its_atoms_A": {"here": 2.11, "in_the_bulk": 1.89}}}, "structure": {"repeat_in_the_plane_A": [[9.7382, 0.0, 0.0], [4.1066, 10.3436, 0.0]], "lower_crystal": {"fills_the_heights_below_A": -0.134, "vectors_A": [[-9.7382, 0.0, 0.0], [-4.1066, -10.3436, 0.0], [-3.7427, -2.0334, 0.2681]], "atoms_A": [["Ru", -0.578, 12.031, -1.586], ["Ru", -2.074, 10.513, -0.022]]}, "atoms_between_A": [["Ru", 3.561, 0.168, -0.017], ["Ru", 10.284, 10.176, 0.017], ["Ru", 3.921, 8.474, 0.246], ["Ru", 6.544, 8.141, 0.289], ["Ru", 9.916, 6.444, 0.514], ["Ru", 2.799, 6.105, 0.562], ["Ru", 6.173, 4.412, 0.786], ["Ru", 8.802, 4.072, 0.822], ["Ru", 2.435, 2.377, 1.042], ["Ru", 5.054, 2.037, 1.089], ["Ru", 8.424, 0.345, 1.304], ["Ru", 1.311, 0.004, 1.352], ["Ru", 8.792, 8.655, 1.577], ["Ru", 11.414, 8.312, 1.622], ["Ru", 5.048, 6.618, 1.853], ["Ru", 7.672, 6.283, 1.901], ["Ru", 11.042, 4.592, 2.128], ["Ru", 3.925, 4.252, 2.174], ["Ru", 7.302, 2.561, 2.371], ["Ru", 9.93, 2.211, 2.434], ["Ru", 3.547, 0.534, 2.673], ["Ru", 6.184, 0.182, 2.711], ["Ru", 3.916, 8.837, 2.941], ["Ru", 6.543, 8.487, 2.957], ["Ru", 9.926, 6.804, 3.197], ["Ru", 2.799, 6.456, 3.235], ["Ru", 6.177, 4.777, 3.473], ["Ru", 8.802, 4.431, 3.503], ["Ru", 2.433, 2.748, 3.764], ["Ru", 5.052, 2.414, 3.789], ["Ru", 8.431, 0.697, 4.002], ["Ru", 1.297, 0.36, 4.049], ["Ru", 8.78, 8.993, 4.268], ["Ru", 11.397, 8.677, 4.334], ["Ru", 5.049, 6.971, 4.554], ["Ru", 7.676, 6.618, 4.569], ["Ru", 11.068, 4.925, 4.838], ["Ru", 3.96, 4.597, 4.888], ["Ru", 7.303, 2.886, 5.074], ["Ru", 9.936, 2.559, 5.103], ["Ru", 3.533, 0.855, 5.275], ["Ru", 6.15, 0.54, 5.29], ["Ru", 3.951, 9.17, 5.576], ["Ru", 6.537, 8.832, 5.653], ["Ru", 9.922, 7.158, 5.921], ["Ru", 2.796, 6.854, 5.932], ["Ru", 8.835, 4.751, 6.173], ["Ru", 6.196, 5.081, 6.177], ["Ru", 2.411, 3.112, 6.418], ["Ru", 5.048, 2.716, 6.431], ["Ru", 8.429, 1.051, 6.588], ["Ru", 1.325, 0.708, 6.69], ["Ru", 8.778, 9.363, 6.875], ["Ru", 11.38, 9.021, 6.963], ["Ru", 7.7, 7.043, 7.191], ["Ru", 5.059, 7.389, 7.246], ["Ru", 3.949, 5.123, 7.52], ["Ru", 7.365, 3.203, 7.563], ["Ru", 11.021, 5.315, 7.593], ["F", 4.951, 0.904, 7.659], ["Ru", 9.956, 2.937, 7.803], ["Ru", 6.584, 9.089, 8.287], ["F", 3.357, 2.758, 8.328], ["Ru", 12.452, 7.34, 8.449], ["F", 9.441, 0.323, 8.457], ["F", 2.173, 0.792, 8.603], ["Ru", 9.803, 7.416, 8.733], ["F", 11.038, 10.042, 8.749], ["Ru", 8.681, 5.047, 8.764], ["Ru", 6.009, 4.664, 9.15], ["F", 7.611, 1.993, 9.277], ["Ru", 7.081, 6.961, 9.576], ["Ru", 3.331, 4.261, 9.787], ["F", 7.915, 9.943, 9.821], ["F", 5.221, 1.711, 9.883], ["Ru", 4.231, 9.177, 9.969], ["Ru", 4.543, 6.593, 10.003], ["Ru", 10.482, 3.885, 10.188], ["Ru", 1.109, 1.306, 10.367], ["Ru", 11.293, 8.812, 10.435], ["Ru", 11.562, 6.21, 10.508], ["Ru", 7.868, 3.56, 10.753], ["Ru", 8.301, 0.866, 10.946], ["Ru", 8.651, 8.443, 11.067], ["Ru", 9.022, 5.859, 11.125], ["Ru", 5.212, 3.207, 11.263], ["Ru", 5.678, 0.522, 11.483], ["Ru", 5.952, 8.082, 11.604], ["Ru", 6.375, 5.469, 11.629], ["Ru", 2.633, 2.763, 11.849], ["Ru", 3.004, 0.155, 11.887], ["Ru", 3.364, 7.78, 12.047], ["Ru", 3.749, 5.117, 12.148], ["Ru", 4.493, 10.148, 12.381], ["Ru", 9.766, 2.428, 12.387], ["Ru", 10.51, 7.406, 12.592], ["Ru", 10.884, 4.785, 12.725], ["Ru", 11.617, 9.786, 12.935], ["Ru", 7.15, 2.034, 12.952], ["Ru", 7.898, 7.049, 13.178], ["Ru", 8.25, 4.403, 13.229], ["Ru", 4.487, 1.663, 13.463], ["Ru", 9.027, 9.404, 13.497], ["Ru", 5.277, 6.665, 13.728], ["Ru", 5.627, 4.018, 13.757], ["Ru", 1.892, 1.279, 13.973], ["Ru", 6.399, 9.032, 14.02], ["Ru", 2.653, 6.277, 14.261], ["Ru", 3.016, 3.661, 14.3], ["Ru", 9.012, 0.934, 14.534], ["Ru", 3.768, 8.643, 14.557], ["Ru", 9.75, 5.921, 14.802], ["Ru", 10.133, 3.303, 14.836], ["Ru", 6.399, 0.565, 15.063], ["Ru", 10.879, 8.288, 15.101], ["Ru", 7.124, 5.542, 15.329], ["Ru", 7.515, 2.937, 15.386], ["Ru", 3.779, 0.191, 15.598], ["Ru", 8.251, 7.913, 15.648], ["Ru", 4.509, 5.175, 15.854], ["Ru", 4.889, 2.562, 15.909], ["Ru", 5.257, 10.168, 16.12], ["Ru", 5.631, 7.558, 16.177], ["Ru", 11.632, 4.814, 16.397], ["Ru", 2.271, 2.19, 16.442], ["Ru", 12.375, 9.79, 16.657], ["Ru", 3.014, 7.187, 16.709], ["Ru", 9.011, 4.448, 16.938], ["Ru", 9.387, 1.827, 16.976]], "upper_crystal": {"fills_the_heights_above_A": 17.09, "vectors_A": [[-9.7382, 0.0, 0.0], [-4.1066, -10.3436, 0.0], [0.7426, 4.988, 0.2679]], "atoms_A": [["Ru", 9.751, 9.431, 17.202], ["Ru", 10.129, 6.815, 17.246]]}}, "notes_on_the_results": {"doubts": ["The host has changed its form, which the added resistance includes. With the guests taken out again, r²SCAN relaxes it to 3.31 eV a repeat above the clean form, where it has 0.875 fΩ m² against the clean form's 0.759.", "Fewer than two of the independent searches ended on a form that r²SCAN puts within 0.03 J/m² of this one, so a lower one may well exist."]}, "run_times": ["search for the boundary's low forms, on the learned potentials NEP89, PET-MAD-XS and PET-MAD, 3 runs: 3,754 to 3,794 s each on 32 vCPUs (AMD EPYC).", "anneals by molecular dynamics, and relaxations with a learned potential, and not DFT (256 atoms): 737 s on one shared H100.", "r²SCAN relaxation of a form of the boundary, in our DFT code, 8 runs (250 to 256 atoms): 249 to 1,256 s each on 32 vCPUs (AMD EPYC, AMD EPYC 9755, Intel Xeon).", "r²SCAN single points of the grains' perfect crystals, in our DFT code, 2 runs (2 atoms): 12 to 17 s each on one H200.", "r²SCAN relaxation of the clean boundary, in our DFT code (236 atoms): 12 s on one H200.", "relaxations of the guest in the perfect crystal's holes, on the learned potential PET-MAD (145 atoms): 98 s on 32 vCPUs (AMD EPYC).", "r²SCAN relaxation of the guest in the perfect crystal, in our DFT code, 3 runs (144 to 145 atoms): 16 to 20 s each on one H200.", "r²SCAN relaxation of the guest in the perfect crystal, in our DFT code, 2 runs (144 atoms): 14 to 16 s each on one H100.", "r²SCAN single point of the perfect supercell, in our DFT code, 2 runs (144 atoms): 11 to 66 s each on one H200.", "r²SCAN single point of the guest in the perfect crystal, in our DFT code, 2 runs (144 atoms): 105 to 114 s each on one H100.", "r²SCAN single point of the guest in the perfect crystal, in our DFT code (144 atoms): 110 s on one H200.", "PBEsol relaxation of the bulk, in our DFT code (2 atoms): 8 s on 16 vCPUs (AMD EPYC).", "PBEsol single point of the guest in the perfect crystal, in our DFT code (144 atoms): 55 s on one H100.", "PBEsol single point of the perfect supercell, in our DFT code (144 atoms): 40 s on one H200.", "RPBE relaxation of the bulk, in our DFT code (2 atoms): 9 s on 16 vCPUs (AMD EPYC).", "RPBE single point of the guest in the perfect crystal, in our DFT code (144 atoms): 65 s on one H100.", "RPBE single point of the perfect supercell, in our DFT code (144 atoms): 44 s on one H200.", "r²SCAN single point of the bicrystal with its guests, in our DFT code (256 atoms): 164 s on one H100.", "PBEsol single point of the bicrystal with its guests, in our DFT code (256 atoms): 64 s on one H100.", "PBEsol single points of the grains' perfect crystals, in our DFT code (2 atoms): 13 s on one H200.", "RPBE single point of the bicrystal with its guests, in our DFT code (256 atoms): 66 s on one H100.", "RPBE single points of the grains' perfect crystals, in our DFT code (2 atoms): 9 s on one H200.", "r²SCAN single point of the bicrystal, in our DFT code (236 atoms): 94 s on one H200.", "PBEsol single point of the bicrystal, in our DFT code (236 atoms): 50 s on one H200.", "RPBE single point of the bicrystal, in our DFT code (236 atoms): 46 s on one H200.", "r²SCAN transmission in our DFT code, 2 runs (345 to 353 atoms): 371 to 372 s each on one H100.", "PBEsol transmission in our DFT code (353 atoms): 310 s on one H100.", "LAK transmission in our DFT code (353 atoms): 409 s on one H100.", "r²SCAN transmission in our DFT code (343 atoms): 329 s on one H200.", "PBEsol transmission in our DFT code (343 atoms): 279 s on one H200.", "LAK transmission in our DFT code (343 atoms): 324 s on one H200.", "r²SCAN relaxation of the boundary with its guests taken out again, in our DFT code (240 atoms): 1,374 s on 32 vCPUs (AMD EPYC 9755)."]}